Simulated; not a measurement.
{"property": "capture of carriers at a defect's level", "host": "β-Si₃N₄", "formula": "Si3N4", "space_group": "P6_3/m", "defect": "C on a site of N next to Si on a site of N", "symbol": "C_N–Si_N", "level": "(+2/+1)", "lies_on": "site 1 of N's 2 kinds (3 Si at a mean 1.73 Å in the crystal) and site 2 of N's 2 kinds (3 Si at a mean 1.74 Å in the crystal)", "method": "Every value is calculated by DFT, and not measured, in our plane-wave PAW DFT code. Each is under its method's name: the screened hybrid HSE06; DD-r²SCAN, which is r²SCAN with a share of 1/ε∞ = 0.248 of unscreened exact exchange; the middle-range hybrid HISS; or plain r²SCAN, whose gap is too narrow. The cell has 168 sites, on r²SCAN's lattice, with one mean-value k-point and smooth cutoffs centred on 480 eV (HSE06 and HISS) and 510 eV (DD-r²SCAN and r²SCAN). Each charge's start came from a search of many sites, shapes and spins in r²SCAN and HSE06, on an earlier build. HSE06 relaxed those starts. To find two states that a downhill path joins, one charge's structure is then given the other charge and relaxed. Each method relaxed both states at those spins, and followed each along the line through the minima, with closed shells kept unpolarised. Lower electronic states were searched for at both minima's structures, and not at the other points. The points take a looser SCF tolerance than the default, which moved a test's energy by under 0.2 meV. Where the carrier leaves its orbital on the defect, the difference of the two curves is extended as a straight line. Levels have Kumagai and Oba's correction (Phys. Rev. B 89, 195205), and count from that method's own band edges. The ions beyond the cell are added, as a second vibration that a point charge displaces, to the relaxation energies, Huang–Rhys factors, light, barriers and cross-sections. Cross-sections follow Alkauskas, Yan and Van de Walle (Phys. Rev. B 90, 075202), on each method's anharmonic curves. All take HSE06's electron–phonon coupling with the bands within 26 meV of the edge, uncorrected for the cell's charge, and a point charge's Sommerfeld factor at HSE06's harmonic mean mass. That analysis is by our own code. There is no spin–orbit coupling, dispersion term, vibrational entropy or narrowing of the gap by vibrations.", "lab_check": {"result": "This kind missed most of the marks that were set before it was compared with measurements. Only its levels passed. The figures are HSE06's, mostly for Si, Ge and GaN, and no gate oxide or silicon nitride was checked.", "levels": "Passed in HSE06 and DD-r²SCAN, and missed in the other two. 55 of 57 were found, and missed by 0.13 eV on average (10% of the gap), and by up to 0.67. DD-r²SCAN's missed by 0.13, HISS's by 0.18 and r²SCAN's by 0.28. Differences within a host missed by 0.14 eV, which is 90% of their mean size, though those over 0.2 eV had the right sign in 93% of pairs. The only three in oxides (Ga₂O₃ and ZnO) were all about 0.4 eV too shallow (34 to 71% of their depth). HSE06's gaps of GaN and AlN are 8% too narrow, and the other hybrids' 5 to 16% too wide. Oxides' gaps may be further off.", "relaxation_energies": "Missed. 20 were too large by 0.17 eV on average (53% of the measured mean), as an offset and not a factor, and the other hybrids' were larger still. In GaN about 0.07 eV of that comes from how the measured ones are defined. Changes within a host were good to 28%, and those over 0.1 eV had the right sign in 96% of pairs. Ten phonon energies were 37% too low, largely as they leave out the ions beyond the cell.", "light": "Missed. All 16 energies were too low, by 0.45 eV on average (17%; DD-r²SCAN's missed by 12% and HISS's by 11%) and by up to 1.3 in ZnO, though changes over 0.2 eV within a host all had the right sign. Ten widths in GaN were within 11% on average, but their order was unreliable.", "cross_sections": "Missed badly. 30 of 44 got a value. The 16 that release under three times their relaxation energy were off by a median factor of 10, and by up to 10⁵. The other 14 were off by a median factor of about 6,000, and by up to 10¹⁰ or more, nearly all too low, as were all 7 at attractive centres.", "barriers": "Missed. The cross-sections' own had a value for only 11, which missed by 0.02 eV on average, or as much as their size. Of the 16 classical barriers on the curves, 8 were under 0.1 eV, and the rest were 0.12 to 2.3 eV. So a high barrier or a small cross-section here doesn't show that the real capture is slow."}, "known_error": "A random sample, of 69 levels of 25 defects, was repeated in HSE06 in a cell about twice as large, at one k-point. In gaps over 2 eV the levels moved by 0.3% of the gap on average, the relaxation energies by 1.5% of their mean and the barriers by 5% of theirs. In narrower gaps those were 1.3%, 7% and 27%, the last mostly in a few cases. Cross-sections typically moved under twofold, but at worst by over 10⁵ (in Ge). By the later, fuller set of those repeats, about one in nine distances between the minima, and one in seven Huang–Rhys factors, moved by 10% or more. Searching 26 crossings in all coordinates changed their barriers by about 20% of their mean, and lowered 5 by over 0.1 eV. In a small cell, VASP's HSE06 repeated 172 sums of the two relaxation energies to 0.3% of their mean in the wider gaps, and to 0.5% in the narrower. In one more it ended in another electronic state, and was 55% higher. A barrier that rests on an extended curve is rough. Searching 61 defects again, with three times the random moves, found a lower state at 7 of their 183 stable charges (4%).", "definitions": "Q is the mass-weighted distance along the straight line from the higher charge's minimum (x = 0) to the lower's (x = 1). A charge's relaxation energy is its energy at the other's structure above its own minimum. Its phonon energy is from the cell's curvature along Q about that minimum, and its Huang–Rhys factor counts the phonons in its relaxation. A barrier on the curves is the least classical energy at which the two states meet, with the carrier at its band's edge. Tunnelling or a crossing off the line can make a real activation energy far lower, and a repulsive centre's field adds to it. Marcus's is (released − λ)²/4λ, for the mean relaxation energy λ, where the two are within twofold. A capture is inverted if it releases more than the final charge's relaxation energy. Light's energies are vertical ones, between the level and that band's edge. They're given where they lie in the gap and both charges keep the carrier on the defect, and don't show that it glows. A width is at half height, for a Gaussian. It takes one vibration along the line for all those in the cell, and so is narrower than they would give wherever soft and stiff ones both take part. A cross-section is for direct capture by many phonons alone, into one final structure, and is the coefficient over √(3kT/m), with the density-of-states mass. It leaves out capture through excited or hydrogen-like states, other vibrations, Auger capture and light, so a real one can be far larger. The carrier is taken to be in its band, though many oxides trap holes by themselves. A host's atom between the sites, with an empty site beside it, has sometimes just swung aside by about 1 Å, with its bonds whole. A small v is a vacancy.", "notes_with_values_in_HSE06_unless_they_name_another_method": ["Some of these results are doubtful; see the notes after them."], "band_gap_eV": {"HSE06": 5.77, "DD-r²SCAN": 6.95, "HISS": 6.62, "r²SCAN": 4.99}, "level_above_valence_band_eV": {"HSE06": 1.76, "DD-r²SCAN": 2.21, "HISS": 2.23, "r²SCAN": 1.07}, "distance_between_the_minima_u½Å": {"HSE06": 2.57, "DD-r²SCAN": 2.45, "HISS": 2.51, "r²SCAN": 2.44}, "longest_move_of_an_atom_Å": {"HSE06": 0.33, "DD-r²SCAN": 0.31, "HISS": 0.32, "r²SCAN": 0.3}, "part_of_each_relaxation_energy_from_ions_beyond_the_cell_eV": 0.21, "states": [{"charge": 2, "net_spin_μB": 0, "structure_in_HSE06": "One Si lies between the sites, with 3 N at 1.69 to 2.16 Å and 1 C at 1.77 Å. One C lies on a 3-fold site of N, with 4 Si at 1.77 to 1.94 Å. One Si lies 0.89 Å from a 3-fold site of N, with 1 N at 1.89 Å, 1 C at 1.94 Å and 2 Si at 2.23 to 2.33 Å. A 4-fold site of Si is empty, 1.17 Å from the Si, 1.58 Å from the C and 1.60 Å from the Si.", "relaxation_energy_eV": {"HSE06": 1.25, "DD-r²SCAN": 1.28, "HISS": 1.34, "r²SCAN": 1.13}, "phonon_energy_meV": {"HSE06": 40, "DD-r²SCAN": 41, "HISS": 42, "r²SCAN": 39}, "Huang_Rhys_factor": {"HSE06": 28.0, "DD-r²SCAN": 28.0, "HISS": 29.0, "r²SCAN": 25.0}}, {"charge": 1, "net_spin_μB": 1, "structure_in_HSE06": "One Si lies between the sites, with 2 N at 1.75 to 1.76 Å and 1 C at 1.85 Å. One C lies on a 3-fold site of N, with 4 Si at 1.81 to 1.92 Å. One Si lies 0.88 Å from a 3-fold site of N, with 1 C at 1.92 Å, 1 N at 1.94 Å and 2 Si at 2.24 to 2.33 Å. A 4-fold site of Si is empty, 1.37 Å from the Si, 1.54 Å from the C and 1.50 Å from the Si.", "relaxation_energy_eV": {"HSE06": 1.69, "DD-r²SCAN": 1.7, "HISS": 1.79, "r²SCAN": 1.56}, "phonon_energy_meV": {"HSE06": 43, "DD-r²SCAN": 45, "HISS": 46, "r²SCAN": 44}, "Huang_Rhys_factor": {"HSE06": 36.0, "DD-r²SCAN": 34.0, "HISS": 36.0, "r²SCAN": 33.0}}], "electron_capture": {"reaction": "C_N–Si_N(+2) + e⁻ → C_N–Si_N(+1)", "centre": "attractive", "energy_released_eV": {"HSE06": 4.01, "DD-r²SCAN": 4.74, "HISS": 4.39, "r²SCAN": 3.92}, "barrier_rests_on_an_extended_curve_in": "HSE06, DD-r²SCAN, HISS and r²SCAN", "Marcus's_barrier_eV": {"HSE06": 1.09, "DD-r²SCAN": 1.78, "HISS": 1.27, "r²SCAN": 1.24}, "emitted_light_eV": {"HSE06": 2.32, "DD-r²SCAN": 3.04, "HISS": 2.6, "r²SCAN": 2.36}, "its_width_at_0_K_eV": {"HSE06": 0.7, "DD-r²SCAN": 0.73, "HISS": 0.75, "r²SCAN": 0.68}, "absorbed_light_that_frees_the_carrier_eV": {"HSE06": 5.26, "DD-r²SCAN": 6.02, "HISS": 5.73}, "doubts_on_the_cross_section": "An attractive centre often captures much faster through its hydrogen-like states.", "direct_multiphonon_cross_section_at_300_K_cm²": {"HSE06": 1.7e-20, "DD-r²SCAN": 2.5e-24, "HISS": 2.2e-21, "r²SCAN": 4.7e-21}, "its_range_among_the_hybrids_in_decades": 3.8, "in_HSE06": {"coupling_eV_per_u½Å": 0.034, "coupling_taken_at": "C_N–Si_N(+1)", "Sommerfeld_factor_at_300_K": 29.0, "coefficient_at_300_K_cm³_per_s": 2.4e-13, "cross_section_cm²": {"150 K": 3.2e-21, "450 K": 1.4e-19}, "its_activation_energy_near_300_K_eV": 0.11}}, "hole_capture": {"reaction": "C_N–Si_N(+1) + h⁺ → C_N–Si_N(+2)", "centre": "repulsive", "energy_released_eV": {"HSE06": 1.76, "DD-r²SCAN": 2.21, "HISS": 2.23, "r²SCAN": 1.07}, "barrier_on_the_curves_eV": {"HSE06": 0.09, "r²SCAN": 0.0}, "Marcus's_barrier_eV": {"HSE06": 0.01, "DD-r²SCAN": 0.09, "HISS": 0.07, "r²SCAN": 0.01}, "emitted_light_eV": {"HSE06": 0.5, "DD-r²SCAN": 0.93, "HISS": 0.89}, "its_width_at_0_K_eV": {"DD-r²SCAN": 0.57, "HISS": 0.58}, "absorbed_light_that_frees_the_carrier_eV": {"HSE06": 3.45, "DD-r²SCAN": 3.91, "HISS": 4.03, "r²SCAN": 2.62}, "doubts_on_the_cross_section": "With the coupling at C_N–Si_N(+1) instead, HSE06 gives 2.8e-20 cm².", "direct_multiphonon_cross_section_at_300_K_cm²": {"HSE06": 7.9e-19, "DD-r²SCAN": 2.4e-20, "HISS": 4.5e-20, "r²SCAN": 3.9e-18}, "its_range_among_the_hybrids_in_decades": 1.5, "in_HSE06": {"coupling_eV_per_u½Å": 0.039, "coupling_taken_at": "C_N–Si_N(+2)", "Sommerfeld_factor_at_300_K": 0.00019, "coefficient_at_300_K_cm³_per_s": 9.1e-12, "cross_section_cm²": {"150 K": 4.7e-20, "450 K": 3.3e-18}, "its_activation_energy_near_300_K_eV": 0.1}}, "agreement_between_methods": {"the_level_lies": {"in the gap's lower half": "HSE06, DD-r²SCAN, HISS and r²SCAN"}, "the_lower_barrier_on_the_curves_is": {"the hole's": "HSE06, DD-r²SCAN, HISS and r²SCAN"}, "the_electron's_capture_is": {"inverted": "HSE06, DD-r²SCAN, HISS and r²SCAN"}, "the_hole's_capture_is": {"inverted": "HSE06, DD-r²SCAN and HISS", "not inverted": "r²SCAN"}, "range_of_λ_among_the_hybrids_as_percent_of_its_mean": 6}, "atoms_in_HSE06": {"orbital_that_takes_the_carrier": "By Löwdin's projections at x = 0.5 and one k-point, which can make like atoms differ, it has 59% on Si1 (mostly p), 10% on N2 (mostly p) and 8% on N4 (mostly p), and 1% on the half of the atoms that is furthest from the defect.", "bonds_and_near_distances_that_change_most_Å_from_+2_to_+1": ["Si1–N4 2.159 → 2.528", "Si1–C1 1.775 → 1.853", "N1–Si1 1.685 → 1.762", "Si7–N4 1.819 → 1.752", "Si4–N4 1.814 → 1.757", "Si6–N4 1.806 → 1.750"], "columns": "atom | place at x = 0, in Å from the defect's middle | move to x = 1, in Å | moments at x = 0 and 1, in μB", "nearest_atoms": ["Si1 | 0.93 0.66 -0.60 | 0.09 0.26 0.01 | 0.00 0.52", "C1 | 0.53 -0.31 0.83 | 0.05 0.07 -0.05 | 0.00 0.05", "Si2 | -1.32 -0.53 0.28 | 0.07 0.04 -0.06 | 0.00 0.01", "N1 | 0.82 -0.18 -2.06 | 0.03 0.05 0.06 | 0.00 0.06", "N2 | -0.07 2.03 -0.56 | -0.25 0.01 0.01 | 0.00 0.08", "Si3 | -0.12 0.27 2.43 | 0.03 0.01 -0.04 | 0.00 0.01", "Si4 | 2.23 -1.07 0.96 | 0.03 0.00 -0.05 | 0.00 0.01", "N3 | -1.78 -0.50 2.12 | 0.03 0.01 -0.03 | 0.00 0.00", "N4 | 2.88 -0.27 -0.53 | 0.22 -0.25 0.00 | 0.00 0.06", "Si5 | -1.89 -2.56 -0.46 | 0.01 0.03 0.00 | 0.00 0.00", "Si6 | 2.33 -1.03 -2.07 | 0.01 0.00 0.05 | 0.00 0.01", "Si7 | 4.48 0.60 -0.52 | 0.01 -0.06 0.00 | 0.00 0.02"]}, "curves_in_HSE06": {"columns": "x | Q in u½Å | the cell's energy in eV above its own minimum, of C_N–Si_N(+2) | of C_N–Si_N(+1). Brackets mark a point that the curve leaves out, as one charge's electrons are changing their state there or before it, and a dash one that wasn't obtained.", "points": ["-1.30 | -3.34 | 2.604 | –", "-0.97 | -2.50 | 1.413 | –", "-0.66 | -1.70 | 0.619 | –", "-0.35 | -0.89 | 0.160 | (1.954)", "0.00 | 0.00 | 0.000 | 1.488", "0.25 | 0.64 | 0.075 | 0.848", "0.50 | 1.28 | 0.287 | 0.376", "0.75 | 1.93 | 0.617 | 0.093", "1.00 | 2.57 | 1.048 | 0.000", "1.31 | 3.35 | 1.691 | 0.136", "1.64 | 4.23 | 2.528 | 0.592", "2.00 | 5.14 | 3.538 | 1.390", "2.38 | 6.12 | (4.814) | 2.587"]}, "host_crystal": {"primitive_cell_Å": ["0.0000 0.0000 -2.9061", "3.8027 -6.5865 0.0000", "-7.6055 0.0000 0.0000"], "supercell_matrix": [[0, 2, 1], [0, 1, -1], [-4, -1, 0]], "nearest_image_Å": 13.2, "means_over_directions_in_r²SCAN": {"optical_permittivity": 4.02, "static_permittivity": 7.75, "mean_longitudinal_optical_phonon_meV": 130}, "masses_of_one_band_and_valley_in_HSE06": {"electron": {"density_of_states": 0.71, "harmonic_mean": 0.47}, "hole": {"density_of_states": 1.0, "harmonic_mean": 0.96}}}, "notes_on_the_results": {"notes_with_values_in_HSE06_unless_they_name_another_method": ["This C_N–Si_N(+1) lies 0.86 eV above the lowest that was found at that charge, which lies on site 1 of N's 2 kinds (3 Si at a mean 1.73 Å in the crystal) and site 1 of N's 2 kinds (3 Si at a mean 1.73 Å in the crystal). The level between the two charges' lowest states, which needs a change of site, is at 0.90 eV from the valence band's edge.", "C_N–Si_N(+1) is never the lowest charge (a negative U), by at least 0.04 eV: +2 and 0 are equal at 0.86 eV from the valence band's edge, though their lowest states and its own aren't all on one kind of site."]}, "run_times": ["HSE06 relaxation and search for lower electronic states in our DFT code, 4 runs (168 atoms): 17 to 27 s each on one H100.", "HSE06 in our DFT code: both charges' relaxations, the points of both curves, and the searches for lower electronic states (168 atoms): 118 s on one H100.", "HSE06 relaxation of the perfect supercell, and band edges in the primitive cell, in our DFT code (168 atoms): 27 s on one H200.", "HSE06 electron–phonon couplings with the band edges in our DFT code (168 atoms): 93 s on one H100.", "DD-r²SCAN in our DFT code: both charges' relaxations, the points of both curves, and the searches for lower electronic states (168 atoms): 138 s on one H100.", "DD-r²SCAN relaxation of the perfect supercell, and band edges in the primitive cell, in our DFT code (168 atoms): 17 s on one H200.", "HISS in our DFT code: both charges' relaxations, the points of both curves, and the searches for lower electronic states (168 atoms): 171 s on one H100.", "HISS relaxation of the perfect supercell, and band edges in the primitive cell, in our DFT code (168 atoms): 37 s on one H200.", "r²SCAN in our DFT code: both charges' relaxations, the points of both curves, and the searches for lower electronic states (168 atoms): 586 s on 32 vCPUs (AMD EPYC 9755).", "r²SCAN relaxation of the perfect supercell, and band edges in the primitive cell, in our DFT code (168 atoms): 12 s on 32 vCPUs (AMD EPYC)."]}